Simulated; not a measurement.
{"formula": "BaCa2Ag2", "space_group": "I4/mmm", "property": "optical response and colour of a metal", "method": {"name": "r²SCAN", "program": "dft", "known_error": "In our tests on 21 metals, its reflectance near 633 nm missed the measured one by 4 percentage points in the median, but by 19 to 28 in copper, TiN and AuAl₂, and in an earlier test by 38 in VN."}, "notes": ["The spectrum is that of independent particles, without local fields or spin–orbit coupling. The free electrons' damping isn't calculated, but taken as 0.1 eV. The transitions between bands are smeared by 0.1 eV, and their lifetimes, which would smooth peaks and dips, are left out.", "A reflectance is a flat surface's at normal incidence, and the colour is that of its mirror reflection in daylight. They and ε are means over polarisations. The film is free-standing and has that mean ε, and the sunlight is AM1.5G. The sphere is far smaller than the wavelength, and a value for a range is a mean over photon energy.", "r²SCAN puts the filled d bands of Ag too high, so any transitions from them begin too low, in a true metal by some tenths of an eV.", "The lowest plasmon is taken as the first energy at which ε₁ rises through zero with an ε₂ under 2, or under 5 if that zero is sharp. The strongest peak of energy loss can lie far higher."], "values": {"unscreened_plasma_energy_of_free_electrons_eV": 3.4, "least_unscreened_plasma_energy_over_polarisations_eV": 3.3, "polarisation_of_plasmon_and_onset": "none, as they are those of the mean ε", "lowest_plasmon_eV": 7.91, "interband_onset_eV": null, "reflectance_percent": {"450 nm": 61, "550 nm": 71, "633 nm": 76, "650 nm": 77}, "permittivity_at_633_nm": {"ε1": -10, "ε2": 6.0}, "interband_ε2": {"0.5 eV": 65, "0.75 eV": 44, "1 eV": 34, "1.25 eV": 30, "1.5 eV": 15, "2 eV": 5.4, "3 eV": 2.1, "5 eV": 2.8}, "plasmonic_quality_−ε1/ε2_at_633_nm": 1.8, "colour_CIELAB": {"L*": 88, "a*": -1, "b*": 9, "C*": 9}, "sunlight_absorbed_by_an_opaque_piece_percent": 30, "daylight_through_a_10_nm_film_percent": 56, "width_of_hyperbolic_range_eV": 0.0, "absorption_of_a_small_sphere_in_water_um2_per_um3": {"400 to 700 nm": 61, "700 to 1350 nm": 4.8}, "mean_interband_ε2_from_800_to_2500_nm": 36}, "structure": {"cell": {"a": 4.952, "c": 13.681}, "sites": [["Ba", "2a", 0, 0, 0], ["Ca", "4d", 0, 0.5, 0.25], ["Ag", "4e", 0, 0, 0.3962]], "relaxed_in": "r²SCAN", "starting_structure": "a calculated one from the Open Quantum Materials Database"}, "ground_state": {"method": "r²SCAN", "program": "dft", "energy_above_hull_meV_per_atom": 67, "magnetic_order": "none"}, "notes_on_the_results": {"notes": ["The free electrons' plasma energy is 3.40 eV (3.3 across c and 3.6 along c). The mean ε₁ first rises through zero at 3.46 eV, but with an ε₂ of 2.6 that is too damped to count as a plasmon. With such a loss a zero counts only if its width is under a fifth of its energy, and this one's width is 1.80 eV. The lowest zero that is sharp, or has little loss, is the plasmon at 7.91 eV. By axis, the lowest plasmons are: none under 8 eV (a zero at 3.27 eV is too damped) across c and 4.41 eV along c.", "Up to 8 eV, the mean ε₂ of the transitions between bands has local peaks of 3.8 at 3.8 eV and 3.9 at 5.4 eV. It is already over 1 at 0.3 eV, the lowest energy that is looked at, so no onset is given. A clear window, in which it stays under 1 just above the plasmon, is looked for only where the plasmon lies under 5 eV.", "At 633 nm, by axis, ε is −9.6 + 7.2i across c and −12 + 3.4i along c. Depending on the polarisation, it reflects 71% across c and 87% along c, a contrast of 15 points by the unrounded values.", "Between 0.5 and 5 eV, a small sphere of it in water absorbs with its most prominent peak at 2.76 eV, where its cross-section for each volume is 120 μm² per μm³ and ε is −2.9 + 2.3i for the polarisation that absorbs most. The sphere's plasmon needs ε₁ near −3.5 and a small ε₂.", "From 3.28 eV to 3.78 eV, ε₁ is negative for one polarisation and positive for another, and that is the widest of several such stretches. But to count as hyperbolic it has to be larger in size than ε₂ in both, and no such range is 0.05 eV wide. Within that stretch it comes nearest at 3.60 eV, where ε is 1.2 + 3.4i across c and −1.3 + 2.2i along c."]}, "run_times": {"this_property": ["r²SCAN single point with independent-particle optics (5 atoms, 392 k-points, 196-point k-mesh for the optics, 96 bands, k·p interpolation between the k-points): 1.7 min on 4 vCPUs (Intel Xeon)."]}}